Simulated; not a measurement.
{"formula": "LaVO3", "space_group": "P2_1/c", "property": "a calculation that gave no result", "of": {"calculation": "spin-polarised G₀W₀", "settings": {"start": "HSE06"}}, "method": {"name": "spin-polarised G₀W₀, for the crystal as relaxed in r²SCAN+U (U = 1 eV on V)", "program": "VASP 6.6.1"}, "notes": ["The remaining notes are on the crystal's structure and ground state.", "In our tests on oxides, the gap in r²SCAN with a U missed measured ones by 0.5 eV on average, and was about as often too wide as too narrow.", "r²SCAN+U can choose the wrong magnetic order, or give one to a crystal that really has none.", "With a U, an order of the d orbitals can distort a crystal far more than it really does."], "caution": "The crystal's structure or ground state is in some doubt; see the notes after the results.", "structure": {"cell": {"a": 5.558, "b": 5.501, "c": 9.679, "beta": 124.84}, "sites": [["La", "4e", 0.2464, 0.0289, 0.7505], ["V", "2a", 0, 0, 0], ["V", "2d", 0.5, 0, 0.5], ["O", "4e", 0.1757, 0.2186, 0.4593], ["O", "4e", 0.2363, 0.7179, 0.4581], ["O", "4e", 0.3293, 0.0133, 0.2534]], "relaxed_in": "r²SCAN+U (U = 1 eV on V)", "starting_structure": "a measured one from the Crystallography Open Database"}, "ground_state": {"method": "r²SCAN+U", "program": "our DFT code", "energy_above_hull_meV_per_atom": 0, "magnetic_order": "antiferromagnetic"}, "notes_on_the_results": {"notes": ["In VASP the d electrons didn't stay in the orbitals that they fill in the ground state.", "The remaining notes are on the crystal's structure and ground state.", "The crystal's structure is within 0.1 Å of space group Pnma.", "The crystal's relaxation began in space group Pnma with 20 atoms in the primitive cell, and didn't keep that symmetry.", "The lowest calculated mixture of competing phases rests on the fitted energy of V, with which that metal's compounds are usually off by 0.1 eV for each of its atoms, and seldom by over 0.3. Alloys and other metal-rich compounds of V are left out in r²SCAN+U, and one of them might lower the mixture."]}, "run_times": {"this_calculation": ["VASP, G₀W₀@HSE06 quasiparticle energies with ground states in r²SCAN+U and HSE06 (20 atoms, 2 k-points, 640 bands, 100 eV screening cutoff, spin-polarised): 12 min on 16 vCPUs (AMD EPYC)."]}}